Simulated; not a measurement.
{"series": "The ions of Rh(OAc)ₙ, in the gas", "what_changes": "the number of OAc ligands, n", "about": "These values are gathered from the members' own records, and the series may have further members that aren't given here. A pair of members is compared in the methods that have both. The methods disagree on it if two put it in opposite orders, each by more than any stated margin, and it's otherwise too close to tell if one is within that margin. Signs are counted likewise. A percentage is null where the mean size is within the margin. Agreement between methods doesn't show that they're right.", "quantities": [{"quantity": "the vertical ionisation energy, in eV", "methods_and_checks": ["Single points in PySCF, in a triple-zeta basis with diffuse functions (quadruple zeta for CCSD(T)), on ωB97X-D3(BJ) structures, with a shared spin–orbit shift and, unless the value is vertical, zero-point energy. A member may never have been made. The check that follows covers only the members that are marked as within it. On 24 measured vertical ionisation energies of transition metals' compounds (d⁰ and d¹⁰ halides and oxides, metallocenes and two carbonyls), ωB97M-V is off by a mean of 0.22 eV (2.3%), which passes the limit of 5% that was set beforehand, as do its trends."], "members": [{"member": "Rh(OAc)", "ωB97M-V": 8.58, "PBE0-D3(BJ)": 8.36, "r²SCAN-D4": 8.19, "B2GP-PLYP-D3(BJ)": 8.53, "CCSD(T)": 8.52}, {"member": "Rh(OAc)2", "ωB97M-V": 8.98, "PBE0-D3(BJ)": 8.64, "r²SCAN-D4": 8.32, "B2GP-PLYP-D3(BJ)": 8.76}, {"member": "Rh(OAc)3", "note": "ωB97M-V lies 0.41 eV outside the other functionals' range for this value, so the main value is unsure. In smaller compounds of transition metals where it did so, CCSD(T) usually lay towards the others.", "ωB97M-V": 9.16, "PBE0-D3(BJ)": 8.73, "r²SCAN-D4": 8.33, "B2GP-PLYP-D3(BJ)": 8.75}], "agreement": {"margin": 0.05, "all methods": {"on_each_member's_sign": {"agree": 3, "disagree": 0}, "on_each_pair's_order": {"agree": 2, "disagree": 0, "too_close_to_tell": 1}}, "PBE0-D3(BJ) against ωB97M-V": {"on_each_member's_sign": {"agree": 3, "disagree": 0}, "on_each_pair's_order": {"agree": 3, "disagree": 0}, "mean_difference": -0.33, "mean_absolute_difference_as_percent_of_the_mean_size": 3.7, "mean_absolute_difference_in_changes_between_members_as_percent_of_their_mean_size": 36.2}, "r²SCAN-D4 against ωB97M-V": {"on_each_member's_sign": {"agree": 3, "disagree": 0}, "on_each_pair's_order": {"agree": 2, "disagree": 0, "too_close_to_tell": 1}, "mean_difference": -0.627, "mean_absolute_difference_as_percent_of_the_mean_size": 7.0, "mean_absolute_difference_in_changes_between_members_as_percent_of_their_mean_size": 75.9}, "B2GP-PLYP-D3(BJ) against ωB97M-V": {"on_each_member's_sign": {"agree": 3, "disagree": 0}, "on_each_pair's_order": {"agree": 2, "disagree": 0, "too_close_to_tell": 1}, "mean_difference": -0.227, "mean_absolute_difference_as_percent_of_the_mean_size": 2.5, "mean_absolute_difference_in_changes_between_members_as_percent_of_their_mean_size": 62.1}}}, {"quantity": "the adiabatic ionisation energy, in eV", "methods_and_checks": ["Single points in PySCF, in a triple-zeta basis with diffuse functions (quadruple zeta for CCSD(T)), on ωB97X-D3(BJ) structures, with a shared spin–orbit shift and, unless the value is vertical, zero-point energy. A member may never have been made. Each ion has the lowest form that any start reached. Other isomers weren't searched for, and may lie lower. The check that follows covers only the members that are marked as within it. On 23 measured adiabatic ionisation energies of transition metals' compounds (small oxides, carbonyls, Cp compounds and three monofluorides), ωB97M-V is off by a mean of 0.22 eV (2.9%), which passes the limit of 5% that was set beforehand, as do its trends."], "members": [{"member": "Rh(OAc)", "ωB97M-V": 7.9, "PBE0-D3(BJ)": 7.83, "r²SCAN-D4": 7.71, "B2GP-PLYP-D3(BJ)": 7.92, "CCSD(T)": 7.83}, {"member": "Rh(OAc)2", "note": "The methods disagree on the spin of Rh(OAc)2⁺: the triplet is lower in PBE0-D3(BJ) and r²SCAN-D4, by up to 0.13 eV. The relaxed Rh(OAc)2⁺ is taken as the singlet in every method.", "ωB97M-V": 8.67, "PBE0-D3(BJ)": 8.53, "r²SCAN-D4": 8.29, "B2GP-PLYP-D3(BJ)": 8.52}, {"member": "Rh(OAc)3", "note": "ωB97M-V lies 0.34 eV outside the other functionals' range for this value, so the main value is unsure. In smaller compounds of transition metals where it did so, CCSD(T) usually lay towards the others.", "ωB97M-V": 8.96, "PBE0-D3(BJ)": 8.55, "r²SCAN-D4": 8.22, "B2GP-PLYP-D3(BJ)": 8.61}], "agreement": {"margin": 0.05, "all methods": {"on_each_member's_sign": {"agree": 3, "disagree": 0}, "on_each_pair's_order": {"agree": 2, "disagree": 1}}, "PBE0-D3(BJ) against ωB97M-V": {"on_each_member's_sign": {"agree": 3, "disagree": 0}, "on_each_pair's_order": {"agree": 2, "disagree": 0, "too_close_to_tell": 1}, "mean_difference": -0.207, "mean_absolute_difference_as_percent_of_the_mean_size": 2.4, "mean_absolute_difference_in_changes_between_members_as_percent_of_their_mean_size": 32.1}, "r²SCAN-D4 against ωB97M-V": {"on_each_member's_sign": {"agree": 3, "disagree": 0}, "on_each_pair's_order": {"agree": 2, "disagree": 1}, "mean_difference": -0.437, "mean_absolute_difference_as_percent_of_the_mean_size": 5.1, "mean_absolute_difference_in_changes_between_members_as_percent_of_their_mean_size": 51.9}, "B2GP-PLYP-D3(BJ) against ωB97M-V": {"on_each_member's_sign": {"agree": 3, "disagree": 0}, "on_each_pair's_order": {"agree": 3, "disagree": 0}, "mean_difference": -0.16, "mean_absolute_difference_as_percent_of_the_mean_size": 2.0, "mean_absolute_difference_in_changes_between_members_as_percent_of_their_mean_size": 34.9}}}, {"quantity": "the adiabatic electron affinity, in eV", "methods_and_checks": ["Single points in PySCF, in a triple-zeta basis with diffuse functions (quadruple zeta for CCSD(T)), on ωB97X-D3(BJ) structures, with a shared spin–orbit shift and, unless the value is vertical, zero-point energy. A member may never have been made. Each ion has the lowest form that any start reached. Other isomers weren't searched for, and may lie lower. The check that follows covers only the members that are marked as within it. On 36 measured adiabatic electron affinities of transition metals' compounds (mostly oxides and carbonyls, with only two halides), ωB97M-V is off by a mean of 0.20 eV (9.8%), which passes the limit of 12% that was set beforehand, as do its trends."], "members": [{"member": "Rh(OAc)", "note": "The doublet of Rh(OAc)⁻ lies too close to its quartet to be sure of its spin.", "ωB97M-V": 0.8, "PBE0-D3(BJ)": 0.98, "r²SCAN-D4": 1.06, "B2GP-PLYP-D3(BJ)": 0.97, "CCSD(T)": 1.0}, {"member": "Rh(OAc)2", "ωB97M-V": 1.69, "PBE0-D3(BJ)": 1.51, "r²SCAN-D4": 1.49, "B2GP-PLYP-D3(BJ)": 1.74}, {"member": "Rh(OAc)3", "ωB97M-V": 2.04, "PBE0-D3(BJ)": 1.88, "r²SCAN-D4": 1.65, "B2GP-PLYP-D3(BJ)": 1.93}], "agreement": {"margin": 0.05, "all methods": {"on_each_member's_sign": {"agree": 3, "disagree": 0}, "on_each_pair's_order": {"agree": 3, "disagree": 0}}, "PBE0-D3(BJ) against ωB97M-V": {"on_each_member's_sign": {"agree": 3, "disagree": 0}, "on_each_pair's_order": {"agree": 3, "disagree": 0}, "mean_difference": -0.0533, "mean_absolute_difference_as_percent_of_the_mean_size": 11.5, "mean_absolute_difference_in_changes_between_members_as_percent_of_their_mean_size": 29.0}, "r²SCAN-D4 against ωB97M-V": {"on_each_member's_sign": {"agree": 3, "disagree": 0}, "on_each_pair's_order": {"agree": 3, "disagree": 0}, "mean_difference": -0.11, "mean_absolute_difference_as_percent_of_the_mean_size": 18.8, "mean_absolute_difference_in_changes_between_members_as_percent_of_their_mean_size": 52.4}, "B2GP-PLYP-D3(BJ) against ωB97M-V": {"on_each_member's_sign": {"agree": 3, "disagree": 0}, "on_each_pair's_order": {"agree": 3, "disagree": 0}, "mean_difference": 0.0367, "mean_absolute_difference_as_percent_of_the_mean_size": 7.3, "mean_absolute_difference_in_changes_between_members_as_percent_of_their_mean_size": 22.6}}}, {"quantity": "the peak of the total cross section for ionisation by electrons, in Å²", "methods_and_checks": ["The binary-encounter-Bethe (BEB) model, on PySCF's Hartree–Fock orbitals with its threshold moved to DFT's ionisation energy, or on G₀W₀'s levels from ωB97X-D3(BJ). Both have core potentials beyond Ne. On 1 measured peak cross section of a transition metal's compound, BEB on Hartree–Fock's levels is off by 0.30 Å² (2.0%), but that is too few to judge."], "members": [{"member": "Rh(OAc)", "BEB on Hartree–Fock's levels": 13.1, "BEB on G₀W₀'s levels": 15.5}, {"member": "Rh(OAc)2", "BEB on Hartree–Fock's levels": 17.9, "BEB on G₀W₀'s levels": 22.0}, {"member": "Rh(OAc)3", "BEB on Hartree–Fock's levels": 24.2, "BEB on G₀W₀'s levels": 29.8}], "agreement": {"BEB on G₀W₀'s levels against BEB on Hartree–Fock's levels": {"on_each_member's_sign": {"agree": 3, "disagree": 0}, "on_each_pair's_order": {"agree": 3, "disagree": 0}, "mean_difference": 4.03, "mean_absolute_difference_as_percent_of_the_mean_size": 21.9, "mean_absolute_difference_in_changes_between_members_as_percent_of_their_mean_size": 28.8}}}, {"quantity": "the mean static electronic polarisability, in Å³", "methods_and_checks": ["ωB97M-V without its VV10 term, in PySCF, with all electrons in x2c-TZVPPall and diffuse functions. The polarisability is the electronic part alone, from the dipole in small static fields. The check that follows covers only the members that are marked as within it. On 16 measured polarisabilities (of hydrides, halides, three metallocenes and OsO4), ωB97M-V is off by a mean of 0.31 Å³ (3.6%), which passes the limit of 6% that was set beforehand, as do its trends."], "members": [{"member": "Rh(OAc)", "ωB97M-V": 8.68}, {"member": "Rh(OAc)2", "ωB97M-V": 13.8}, {"member": "Rh(OAc)3", "ωB97M-V": 19.0}]}]}